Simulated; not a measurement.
{"formula": "Mg4TiZn5", "space_group": "P4/mmm", "property": "electric field gradients and quadrupole couplings", "method": {"name": "r²SCAN", "program": "dft", "known_error": "In our tests on 74 crystals, 83 quadrupole couplings of various elements lay typically 10% from the measured ones, and within 25% four times in five, though small ones can be far off."}, "notes": ["The gradients are for atoms at rest. Vzz is the tensor's principal value of largest size. A coupling is the size of eQVzz/h, for the isotope's tabulated quadrupole moment Q (Stone, IAEA, INDC(NDS)-0833, 2021). A site's number counts its element's sites in the structure's order."], "caution": "Some of these results are doubtful; see the notes after them.", "values": {"sites": {"Mg1": {"Vzz_1e21_V_per_m2": 0.14, "asymmetry": 0.0, "isotope": "25Mg", "quadrupole_coupling_size_MHz": 0.663, "highest_NQR_line_MHz": 0.199}, "Mg2": {"Vzz_1e21_V_per_m2": 0.19, "asymmetry": 0.0, "isotope": "25Mg", "quadrupole_coupling_size_MHz": 0.913, "highest_NQR_line_MHz": 0.274}, "Ti": {"Vzz_1e21_V_per_m2": 4.04, "asymmetry": 0.0, "isotope": "49Ti", "quadrupole_coupling_size_MHz": 24.1, "highest_NQR_line_MHz": 5.17}, "Zn1": {"Vzz_1e21_V_per_m2": 0.44, "asymmetry": 0.0, "Vzz_axis": "along c", "isotope": "67Zn", "quadrupole_coupling_size_MHz": 1.29, "highest_NQR_line_MHz": 0.387}, "Zn2": {"Vzz_1e21_V_per_m2": 1.57, "asymmetry": 0.0, "Vzz_axis": "along c", "isotope": "67Zn", "quadrupole_coupling_size_MHz": 4.63, "highest_NQR_line_MHz": 1.39}, "Zn3": {"Vzz_1e21_V_per_m2": -0.5, "asymmetry": 0.0, "Vzz_axis": "along c", "isotope": "67Zn", "quadrupole_coupling_size_MHz": 1.48, "highest_NQR_line_MHz": 0.443}}}, "structure": {"cell": {"a": 3.065, "c": 17.919}, "sites": [["Mg", "2g", 0, 0, 0.1934], ["Mg", "2g", 0, 0, 0.3968], ["Ti", "1a", 0, 0, 0], ["Zn", "1d", 0.5, 0.5, 0.5], ["Zn", "2h", 0.5, 0.5, 0.0924], ["Zn", "2h", 0.5, 0.5, 0.2946]], "relaxed_in": "r²SCAN", "starting_structure": "a calculated one from the Alexandria database"}, "ground_state": {"method": "r²SCAN", "program": "dft", "energy_above_hull_meV_per_atom": 63, "magnetic_order": "none"}, "notes_on_the_results": {"notes": ["At Zn1, a coarser mesh of k-points changes the gradient by 17%.", "At Zn3, a coarser mesh of k-points changes the gradient by 14%.", "At Mg1, Mg2 and Ti, a coarser mesh of k-points may change the gradient by up to a quarter, or by 0.04 × 10²¹ V/m² where it is small."]}, "run_times": {"this_property": ["r²SCAN single point with electric field gradients, 2 runs (10 atoms): 11 s (1,156 k-points) and 17 s (2,352 k-points) on 16 vCPUs (AMD EPYC)."]}}